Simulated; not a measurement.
{"fragment": "AlH3(N(CH3)3)", "formula": "AlC3H12N", "covered_by": "acac*, 4 in the cell, or 2.4 a nm²", "abbreviations": {"acac": "acetylacetonate, C5H7O2"}, "face": "NiAl(110)", "about": "Part of a network of reactions for the thermal atomic layer deposition of NiAl on itself. The slab was cut from the crystal at rev-vdW-DF2's lattice (a = 2.881 Å), and is 6.2 Å thick, with its lowest 50% of atoms held and Al and Ni outermost. In rev-vdW-DF2 it had the lowest surface energy of 8 endings of 5 low-index faces that aren't polar, each in its smallest cell, at chemical potentials midway between those of the film's equilibria with its two neighbouring solids. In rev-vdW-DF2's tests of this slab with Cl, CO and an adatom, a finer k-mesh than the energies' moved an energy of adsorption by up to 0.02 eV (1.2%), a wider cell (where the site was the same) by 0.01 eV (1.1%), and more held layers by 0.04 eV (2.9%), where the percentages are of those energies' mean size.", "method": "Plane-wave PAW DFT in our DFT code. rev-vdW-DF2 made the structures and vibrations, from starts that learned potentials proposed, and r²SCAN+rVV10, optB88-vdW and RPBE are single points on those structures. optB88-vdW is close kin to rev-vdW-DF2, so their agreement shows little. RPBE has no dispersion, so it binds large fragments too weakly, to the slab and to each other. A star marks what is adsorbed. Energies are electronic, with no zero-point energy unless they say so. PET-MAD ran with D3 dispersion. The slab is Al56Ni56, with its lowest 56 atoms held, in a cell of 1.64 nm² by 27.5 Å, with a dipole correction. Its k-mesh is 2×2 shifted for structures and 3×3 for energies, which are extrapolated from a Gaussian smearing of 0.2 eV. Each energy had a search for lower electronic states. rev-vdW-DF2's also tested for a magnet, and the other methods have spin only where it found one. In a bond or a structure the slab's atoms are marked (s) and the layer's (l), and z is from the slab's highest atom under the layer alone. Atoms count as bonded within 1.22 times the sum of their covalent radii plus 0.1 Å, and hollows of different stacking aren't told apart. Wavenumbers are with the slab held still, so by the reduced mass the stretch of a bond to one of its atoms is too low, by up to about half where that atom is much the lighter. The layer is held still too, so the stretch of a heavy atom's bond to one of its light atoms can be several times too low. The layer's copies are spectators, and whatever the equation names is added to them. Every structure has that same count, which stay whole on the slab but are arranged anew, and its energy is taken against the layer alone, as its own search arranged it, which needn't be the lowest way. What is added can squeeze the spectators into the rest of a small cell, which can cost more than on a wide face at this coverage. Only a metal atom that is added, bare or in a complex, may bond to spectators, and not if one of its ligands is their like. Any other bond to one counts as another species, and so as another step. Whether such a layer would form, or last at a process's temperature, isn't tested here.", "the_layer_alone_in_rev-vdW-DF2": {"copies_by_their_bonds": {"O to 1 Al (×2)": 4}}, "known_errors": ["Against 9 binding energies of H, O and small molecules on Ru, Rh and Ir, derived from measurements, the mean absolute error was 0.33 eV (29% of the mean size) in rev-vdW-DF2, 0.49 (43%) in r²SCAN+rVV10, 0.33 (29%) in optB88-vdW and 0.29 (25%) in RPBE. In rev-vdW-DF2, all of them were too strong. RPBE's error is mostly that of NH₃ and two alkanes, which it binds too weakly or not at all. In rev-vdW-DF2, 7 differences between them of over 0.2 eV (0.61 on average) were 25% off, and 100% had the right sign. So rev-vdW-DF2 missed our pass mark (0.2 eV and 25%, with differences under 50% off and 85% right in sign). Trends between faces are barely tested. No measured case had a halogen, a precursor or a large ligand, or was on Mo or a compound.", "In all 26 whole reactions that were checked against tabulated enthalpies (of metal halides, carbonyls and RuO₄), all four methods put the way from the gaseous precursor to the film too far uphill, by a mean 1.6 to 1.9 eV a molecule (47% to 57% of the mean size). Their spread doesn't show this error, and how it's shared among the steps is unknown.", "That check is of clean faces. Among spectators only two values were checked, water's binding among O on Ru and CO's barrier to burning among O on Rh (with 0.44 of a layer, against the measured 0.5), and the mean absolute error was 0.18 eV (20% of the mean size) in rev-vdW-DF2, 0.33 (37%) in r²SCAN+rVV10, 0.18 (21%) in optB88-vdW and 0.27 (30%) in RPBE. These are too few for a pass.", "A lower arrangement may exist. A fragment that is no step's reactant has seldom had such a start.", "Of 161 random states and tops on covered faces, a search twice as long from another seed found one lower by over 0.1 eV for 29 (18%), by 1.12 eV at most, and only a higher one for 25. It found one for 1 of the 2 that had none.", "In 14 random cases with no spin in the narrower cells, VASP's r²SCAN+rVV10 gave the saddles' heights over their two ends within 0.008 eV of this program's on average (1.0% of their mean size), and 0.04 eV at worst."], "search": "The learned potential PET-MAD relaxed 56 starts, and then 32 changes to the lowest. The starts brought the free molecule down onto the layer or into a hole in it, or took its poses from the clean face, so a lower form may lie behind a barrier. Some were set aside, as it broke up (1 start). Another learned potential relaxed the lowest again. DFT relaxed 4 of the proposed structures.", "reaction": "AlH3(N(CH3)3)(g) → AlH3(N(CH3)3)*", "its_energy_eV": {"covered": {"rev-vdW-DF2": -1.79, "r²SCAN+rVV10": -2.17, "optB88-vdW": -1.78, "RPBE": 0.09, "range": "2.26 eV, 155% of their mean size (0.39 eV without RPBE)", "signs": "differ, but only by RPBE's"}, "clean": {"rev-vdW-DF2": -1.94, "r²SCAN+rVV10": -2.34, "optB88-vdW": -1.83, "RPBE": -1.05}}, "rise_from_the_clean_face_eV": {"rev-vdW-DF2": 0.16, "r²SCAN+rVV10": 0.17, "optB88-vdW": 0.05, "RPBE": 1.15, "range": "1.10 eV, 288% of their mean size (0.12 eV without RPBE)", "signs": "agree"}, "entrance": "PET-MAD pressed the molecule through the layer onto the slab and lifted it off in several ways, and DFT relaxed only the highest point of the lowest one or two, with the height of its centre held and springs that keep its bonds from stretching far, which can raise it. A point whose layer then moved by over 0.8 Å is passed over, so the easiest way in may be lower. It lay 3.5 Å from the slab, and at -0.20 eV against the free molecule in rev-vdW-DF2. So no clear barrier over the gas was seen, but the potential may hide one further in. The layer moved by up to 0.6 Å in that relaxation, so a point further in may lie higher.", "in_rev-vdW-DF2": {"bonded": "Al to 2 Al and 2 Ni; H to 1 Ni (×2); H to 1 Al; Al to a spectator's O", "bonded_on_the_clean_face": "Al to 2 Al and 2 Ni; H to 1 Ni (×2)", "bonds_to_the_slab_Å": {"Al1–Ni(s)": [2.43, 2.44], "Al1–Al(s)": [2.77, 2.82], "H15–Ni(s)": [1.57], "H16–Ni(s)": [1.58], "H17–Al(s)": [1.71]}, "own_bonds_Å": {"Al1–N6": 2.09, "C2–N6": 1.48, "N6–C7": 1.48, "N6–C11": 1.49, "Al1–H15": 1.8, "Al1–H16": 1.8, "Al1–H17": 1.81}, "bader_charge_e": 0.4, "bader_charges_e": {"Al1": 2.25, "C2": 0.29, "N6": -1.11, "C7": 0.28, "C11": 0.28}, "work_function_eV": {"the_layer_alone": 3.18, "with_it": 2.59}, "wavenumbers_cm-1": "61 72 111 153 169 215 252 287 302 326 330 355 422 425 470 509 540 689 809 979 983 1011 1035 1054 1076 1087 1091 1214 1224 1228 1382 1391 1420 1428 1429 1432 1447 1456 1462 1480 1520 1558 2914 2917 2925 3003 3008 3029 3038 3054 3086", "to_the_nearest_spectators_Å": ["Al1–O(l) 1.91", "H12–H(l) 2.23", "H9–H(l) 2.41"], "structure_Å": "Al1 0.00 0.00 1.54; C2 0.26 0.84 4.45; H3 -0.79 1.16 4.45; H4 0.56 0.57 5.47; H5 0.89 1.65 4.08; N6 0.42 -0.34 3.56; C7 -0.49 -1.42 4.00; H8 -1.53 -1.07 3.92; H9 -0.36 -2.29 3.34; H10 -0.27 -1.71 5.04; C11 1.83 -0.80 3.69; H12 2.50 -0.03 3.29; H13 2.06 -0.97 4.76; H14 1.98 -1.72 3.12; H15 -1.38 -1.09 1.17; H16 1.43 1.05 1.24; H17 0.99 -1.52 1.43; Al(s) 1.26 -1.71 -0.24; Al(s) -1.24 1.82 -0.22; Ni(s) 1.23 0.96 -0.32; Ni(s) -1.28 -0.81 -0.37; O(l) -1.16 1.49 1.84; H(l) 4.19 1.25 3.97; H(l) -2.44 -3.47 3.59"}, "notes": ["Some of the clean face's values are from a cell of another width."], "run_times": ["a search for a fragment's layers with the learned potential PET-MAD (224 atoms): 5,037 s on 16 vCPUs (AMD EPYC).", "anneals by molecular dynamics, and relaxations with a learned potential, and not DFT (168 atoms): 86 s on one shared H100.", "relaxations with a learned potential, and not DFT, 2 runs (168 to 185 atoms): 3 s each on one shared H100.", "rev-vdW-DF2 relaxation of a slab in our DFT code, 8 runs (168 to 185 atoms): 335 to 1,155 s each on 16 vCPUs (AMD EPYC, Intel Xeon).", "rev-vdW-DF2 single point on a slab in our DFT code, with a search for lower electronic states, 5 runs (168 to 185 atoms): 87 to 3,212 s each on 16 vCPUs (AMD EPYC, Intel Xeon).", "a search for a fragment's poses with the learned potential PET-MAD (129 atoms): 1,494 s on 16 vCPUs (Intel Xeon).", "a search for a fragment's poses among spectators with the learned potential PET-MAD (185 atoms): 2,882 s on 16 vCPUs (AMD EPYC).", "r²SCAN+rVV10 single point on a slab in our DFT code, with a search for lower electronic states, 4 runs (168 to 185 atoms): 252 to 705 s each on 16 vCPUs (AMD EPYC, Intel Xeon).", "optB88-vdW single point on a slab in our DFT code, with a search for lower electronic states, 4 runs (168 to 185 atoms): 88 to 273 s each on 16 vCPUs (AMD EPYC, Intel Xeon).", "RPBE single point on a slab in our DFT code, with a search for lower electronic states, 4 runs (168 to 185 atoms): 69 to 449 s each on 16 vCPUs (AMD EPYC, Intel Xeon).", "rev-vdW-DF2 force constants of an adsorbate by finite differences in our DFT code, 3 runs (185 atoms): 1,113 to 2,642 s each on 16 vCPUs (Intel Xeon).", "rev-vdW-DF2 relaxation with a molecule's height held in our DFT code, with the learned potential PET-MAD choosing the steps, 2 runs (185 atoms): 318 to 707 s each on 16 vCPUs (AMD EPYC, Intel Xeon).", "a run of our DFT code that needed more memory (185 atoms): 373 s on 16 vCPUs (AMD EPYC).", "rev-vdW-DF2 single point on a slab in our DFT code, with a search for lower electronic states (185 atoms): 688 s on 32 vCPUs (AMD EPYC)."]}